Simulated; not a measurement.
{"material": "Hf0.5Zr0.5O2, as a (111) film at 0% biaxial strain", "series": ["Hf0.5Zr0.5O2, in a cell of 32 formula units, as a film at 0% strain: the film's plane changes", "Fluorite oxides, in a cell of 32 formula units, as a (111) film at 0% strain: the host changes", "Hf0.5Zr0.5O2, in a cell of 32 formula units, as a (111) film: the strain changes"], "method": "Plane-wave PAW DFT in our DFT code, with static nuclei, in a neutral periodic cell of 32 formula units, Hf16Zr16O64. Structures were searched with the learned potential PET-MAD, which also proposed the steps, and relaxed on r²SCAN+rVV10's forces at the k-point (¼, ¼, ¼). Values in r²SCAN, PBEsol and LDA are each relaxed again in that functional, on its own lattice, and HSE06's are single points on the r²SCAN+rVV10 structures. Energies, gaps and charges are taken on four k-points that include Γ, after a search for lower electronic states, which also tries spin in the main method, and in the others if the gap is narrow. A gap is between the last filled and the first empty level there, a defect's included. The smooth cutoff is centred at 570 eV, or 510 eV in HSE06. The film is a bulk cell with no surfaces, whose plane is held at this strain from the same composition's stress-free polar phase (positive is tensile). It can stretch and shear out of that plane. The polar phase's long axis is a, its polar and spacer layers alternate along b, and its polar axis is c. Space groups are those of the pure oxides. The starting state was tested for a plateau by relaxing its atoms further, towards 0.001 eV/Å, and then its cell if they moved, and any fall of over 0.5 meV per formula unit was kept. The reversed states and any minimum on a route weren't tested so. The cations are in one fixed quasi-random arrangement. Coordinations are Hoppe's effective ones, with their weighted bond lengths. Uniform reversal is a climbing elastic band on which the rows of anions along c are held in step, as is the ions' net shift along a and b. The atoms are otherwise free. A barrier is its top over the starting state. That top wasn't tested for a second unstable direction, so a lower way may lie beside it. The polarisation is half the charge that a reversal moves along c, by Berry phases. Those phases, and the images' and the reversed state's energies, are at (¼, ¼, ¼). The steepest slope is the field along c at which the band's own path would run downhill throughout. Nothing is relaxed in a field, so it only estimates the intrinsic coercive field. Real films switch by nuclei and moving walls, at lower fields. The free path holds no atoms, and its barrier depends on the cell's size. It was searched with PET-MAD, on which its way between the saddles rests. The other methods have only the saddle that is highest in the main one.", "known_errors": ["The checks against measurements give mean differences, for r²SCAN+rVV10 unless another method is named. Our marks were set beforehand. A value's is in brackets, and changes between compositions or stresses have to be within 50% of their size, with 80% going the right way.", "The polarisation by the tetragonal route, against spontaneous ones inferred from Y-doped HfO2 films: 12% off on 3 values (mark 20%). This met our marks.", "That polarisation, against √3 times the remanent one of (111) HfO2 films with Ce, Y or Zr: 2.1 times as large on 5 values (mark 20%); the changes are 46% off; 2 of 2 go the right way. This missed our marks. A remanent value counts only the part of a film that is polar and switches.", "The steepest slope of a uniform reversal's energy against its polarisation, on the route where it's least, against the coercive fields along c of (111) HfO2 films with Ce, Y or Zr: 7.7 times as large on 5 values (mark 50%). This missed our marks. Films switch by nuclei and moving walls.", "Barriers have no measured values. Other dopants weren't checked, nor the effects of vacancies or strain.", "VASP's r²SCAN+rVV10 differs by 4% on 22 barriers (of 74 meV per formula unit on average).", "In undoped crystals, on 24 barriers (of 106 meV per formula unit on average), the differences from the RPA are 5% for r²SCAN+rVV10, 7% for r²SCAN, 5% for PBEsol, 9% for LDA and 12% for HSE06.", "The free path is searched twice, the second time harder, and the lower sound one is kept. ", "Our DFT code warns that the Berry phases' mesh is coarse, but 2×2×4 k-points changed 15 polarisations by 0.3% at most.", "Another quasi-random arrangement of the dopants changed 48 uniform barriers by 11% on average, and 37 meV per formula unit at most."], "starting_state": {"r²SCAN+rVV10": {"a_b_c_A": [5.249, 5.041, 5.063], "volume_per_cation_site_A3": 33.5, "by_element": {"Hf": {"coordination": 6.8, "bond_A": 2.133, "bader_charge_e": 2.73}, "Zr": {"coordination": 6.8, "bond_A": 2.145, "bader_charge_e": 2.69}, "O": {"coordination": 3.4, "bond_A": 2.138, "bader_charge_e": -1.36}}, "mean_anion_shifts_from_fluorite_A": {"tetragonal_along_a": 0.354, "polar_along_c": 0.287, "antipolar_along_c": 0.283}, "mean_stress_in_the_plane_GPa": 0.0}, "gap_eV": {"r²SCAN+rVV10": 4.58, "HSE06": 5.72}}, "uniform_reversal": {"by the tetragonal structure": {"motion": "The threefold oxygens go back through their fluorite sites, and the same layers end polar.", "barrier_meV_per_formula_unit": {"r²SCAN+rVV10": 62.6, "r²SCAN": 61.4, "PBEsol": 59.5, "LDA": 57.6, "HSE06": 60.0}, "polarisation_uC_per_cm2": {"r²SCAN+rVV10": 53.8, "r²SCAN": 52.0, "PBEsol": 54.5, "LDA": 56.6}, "steepest_slope_as_a_field_there_and_back_MV_per_cm": {"r²SCAN+rVV10": [15.0, 15.2], "r²SCAN": [14.7, 14.8], "PBEsol": [14.3, 14.4], "LDA": [14.8, 15.0]}, "reversed_state's_energy_meV_per_formula_unit": {"r²SCAN+rVV10": -0.1, "r²SCAN": 0.0, "PBEsol": -0.1, "LDA": -0.1}, "r²SCAN+rVV10": {"tetragonal_minimum": "yes", "polarisation_normal_to_the_film_uC_per_cm2": 31.4, "anions'_mean_travel_against_the_cations_A": 0.575, "effective_charge_of_an_anion_over_that_travel_e": -1.96, "images": {"charge_switched_uC_per_cm2": [0.0, 7.1, 14.1, 22.0, 32.8, 41.2, 54.3, 67.4, 75.3, 86.0, 93.7, 100.6, 107.7], "energy_meV_per_formula_unit": [0.0, 8.8, 29.0, 51.3, 62.5, 59.0, 54.5, 59.3, 62.6, 51.3, 29.2, 8.8, -0.1], "largest_force_left_eV_per_A": 0.03}}, "top": {"r²SCAN+rVV10": {"a_b_c_A": [5.218, 5.064, 5.07], "angles_deg": [89.6, 90.3, 90.1], "volume_per_cation_site_A3": 33.49, "by_element": {"Hf": {"coordination": 6.3, "bond_A": 2.123, "bader_charge_e": 2.74}, "Zr": {"coordination": 6.4, "bond_A": 2.139, "bader_charge_e": 2.7}, "O": {"coordination": 3.2, "bond_A": 2.13, "bader_charge_e": -1.36}}, "mean_anion_shifts_from_fluorite_A": {"tetragonal_along_a": 0.295, "polar_along_c": -0.106, "antipolar_along_c": -0.071}, "mean_stress_in_the_plane_GPa": -0.8}, "gap_eV": {"r²SCAN+rVV10": 4.88, "HSE06": 6.03}}}, "with the layers changing roles": {"motion": "The spacer layers turn polar as the polar ones turn into spacers. Halfway is the Pbcn structure, or the tetragonal one where the antipolar shift vanishes.", "barrier_meV_per_formula_unit": {"r²SCAN+rVV10": 90.6, "r²SCAN": 69.4, "PBEsol": 85.7, "HSE06": 60.6}, "HSE06_along_the_band": {"about": "The r²SCAN+rVV10 top is image 6, where the start is 0. HSE06 was run on each inner image whose r²SCAN+rVV10 energy over the start is positive and exceeds 80% of HSE06's at that top, and its highest counts as its top. Its own path wasn't relaxed.", "energy_by_image_meV_per_formula_unit": {"3": 51.0, "4": 58.5, "5": 59.9, "6": 60.6, "7": 60.1, "8": 58.3, "9": 50.2}}, "another_way": "In r²SCAN+rVV10 this band keeps an antipolar shift halfway, as the Pbcn structure does. A second band to the same state, begun by the tetragonal structure, has a barrier of 62.5 meV per formula unit. So this route's other values aren't for the lowest way to that state.", "polarisation_uC_per_cm2": {"r²SCAN+rVV10": 53.8, "r²SCAN": 51.9, "PBEsol": 54.5, "LDA": 56.6}, "steepest_slope_as_a_field_there_and_back_MV_per_cm": {"r²SCAN+rVV10": [15.2, 14.7], "r²SCAN": [13.3, 13.0], "PBEsol": [14.7, 14.3]}, "reversed_state's_energy_meV_per_formula_unit": {"r²SCAN+rVV10": -0.1, "r²SCAN": -0.1, "PBEsol": -0.1, "LDA": -0.1}, "no_field": "In LDA the band takes another way, or is too irregular for one.", "antipolar_shift_near_halfway_A": {"r²SCAN+rVV10": 0.23, "r²SCAN": 0.27, "PBEsol": 0.22, "LDA": 0.0}, "r²SCAN+rVV10": {"polarisation_normal_to_the_film_uC_per_cm2": 31.4, "anions'_mean_travel_against_the_cations_A": 0.574, "effective_charge_of_an_anion_over_that_travel_e": -1.96, "images": {"charge_switched_uC_per_cm2": [0.0, 9.4, 19.8, 29.6, 38.2, 45.7, 53.1, 61.0, 69.0, 77.9, 87.8, 98.2, 107.5], "energy_meV_per_formula_unit": [0.0, 14.2, 45.9, 72.3, 85.4, 90.0, 90.9, 89.6, 84.4, 70.6, 44.2, 13.6, -0.1], "largest_force_left_eV_per_A": 0.02}}, "top": {"r²SCAN+rVV10": {"a_b_c_A": [5.429, 5.019, 5.147], "angles_deg": [89.3, 87.2, 88.2], "volume_per_cation_site_A3": 35.0, "by_element": {"Hf": {"coordination": 5.9, "bond_A": 2.097, "bader_charge_e": 2.73}, "Zr": {"coordination": 5.9, "bond_A": 2.11, "bader_charge_e": 2.69}, "O": {"coordination": 3.0, "bond_A": 2.106, "bader_charge_e": -1.36}}, "mean_anion_shifts_from_fluorite_A": {"tetragonal_along_a": 0.414, "polar_along_c": 0.004, "antipolar_along_c": 0.228}, "mean_stress_in_the_plane_GPa": 0.5}, "gap_eV": {"r²SCAN+rVV10": 5.0, "HSE06": 6.15}}}, "across the cation planes": {"motion": "The threefold oxygens go on through a plane of cations, by the Pbcm structure. That moves charge the opposite way to the other two routes.", "barrier_meV_per_formula_unit": {"r²SCAN+rVV10": 151.6, "r²SCAN": 164.3, "PBEsol": 155.5, "LDA": 154.0, "HSE06": 182.9}, "polarisation_uC_per_cm2": {"r²SCAN+rVV10": 67.3, "r²SCAN": 68.5, "PBEsol": 66.9, "LDA": 66.8}, "steepest_slope_as_a_field_there_and_back_MV_per_cm": {"r²SCAN+rVV10": [15.7, 15.8], "r²SCAN": [16.5, 16.6], "PBEsol": [16.2, 16.3], "LDA": [16.7, 16.8]}, "reversed_state's_energy_meV_per_formula_unit": {"r²SCAN+rVV10": 0.0, "r²SCAN": 0.0, "PBEsol": 0.0, "LDA": 0.0}, "r²SCAN+rVV10": {"polarisation_normal_to_the_film_uC_per_cm2": 39.3, "anions'_mean_travel_against_the_cations_A": 0.691, "effective_charge_of_an_anion_over_that_travel_e": -2.03, "images": {"charge_switched_uC_per_cm2": [0.0, 7.9, 18.7, 33.0, 49.7, 67.5, 85.1, 101.6, 115.8, 126.7, 134.6], "energy_meV_per_formula_unit": [0.0, 9.0, 38.6, 85.2, 131.7, 151.3, 132.1, 86.3, 39.2, 9.1, 0.0], "largest_force_left_eV_per_A": 0.03}}, "top": {"r²SCAN+rVV10": {"a_b_c_A": [5.286, 4.991, 4.987], "angles_deg": [91.4, 90.4, 90.1], "volume_per_cation_site_A3": 32.88, "by_element": {"Hf": {"coordination": 6.1, "bond_A": 2.112, "bader_charge_e": 2.72}, "Zr": {"coordination": 6.1, "bond_A": 2.127, "bader_charge_e": 2.68}, "O": {"coordination": 3.0, "bond_A": 2.105, "bader_charge_e": -1.35}}, "mean_anion_shifts_from_fluorite_A": {"tetragonal_along_a": 0.367, "polar_along_c": 0.625, "antipolar_along_c": 0.625}, "mean_stress_in_the_plane_GPa": 1.6}, "gap_eV": {"r²SCAN+rVV10": 4.67, "HSE06": 5.66}}}}, "easiest_uniform_route": {"r²SCAN+rVV10": "with the layers changing roles or by the tetragonal structure (within 2 meV)", "note": "r²SCAN+rVV10 counts the second band with the layers changing roles. The other methods have only the first bands."}, "lowest_free_path_found": {"search": "PET-MAD relaxed 14 paths, towards 3 reversed states. The one that was kept, by its r²SCAN+rVV10 top, began as the route across the cation planes, taken by single rows of oxygen. It has 5 high summits in PET-MAD, of which r²SCAN+rVV10 refined 1. No path began from the second, lower band with the layers changing roles, which might have led to a lower one.", "barrier_meV_per_formula_unit": {"r²SCAN+rVV10": 57.8, "r²SCAN": 62.1, "PBEsol": 57.2, "LDA": 57.0}, "PET-MAD": {"deepest_well_on_the_way_under_both_polar_states_meV_per_formula_unit": 13}, "r²SCAN+rVV10": {"barrier_eV_per_cell": 1.85, "barrier_over_the_lowest_uniform_one": 0.92, "rows_of_oxygen_at_the_top": {"under a fifth of the way": 0, "on their way": 3, "over four fifths of the way": 5}}, "top": {"r²SCAN+rVV10": {"a_b_c_A": [5.244, 5.022, 5.069], "angles_deg": [90.1, 90.0, 90.3], "volume_per_cation_site_A3": 33.37, "by_element": {"Hf": {"coordination": 6.6, "bond_A": 2.131, "bader_charge_e": 2.73}, "Zr": {"coordination": 6.7, "bond_A": 2.147, "bader_charge_e": 2.69}, "O": {"coordination": 3.4, "bond_A": 2.135, "bader_charge_e": -1.35}}, "mean_anion_shifts_from_fluorite_A": {"tetragonal_along_a": 0.317, "polar_along_c": 0.823, "antipolar_along_c": 0.821}, "mean_stress_in_the_plane_GPa": 1.4}, "gap_eV": {"r²SCAN+rVV10": 4.6, "HSE06": 5.72}}}, "changes": {"from": "Hf0.5Zr0.5O2, stress-free", "the barrier to uniform reversal by the tetragonal structure, in meV per formula unit": {"r²SCAN+rVV10": 0.4, "r²SCAN": 0.3, "PBEsol": 0.3, "LDA": 0.7, "HSE06": 0.6, "methods_agree_on_the_sign": "too close to tell"}, "the barrier to uniform reversal with the layers changing roles, in meV per formula unit": "Not compared, as the two cases' bands pass by different structures halfway.", "the barrier to uniform reversal across the cation planes, in meV per formula unit": {"r²SCAN+rVV10": 3.4, "r²SCAN": 2.5, "PBEsol": 3.1, "LDA": 5.7, "HSE06": 1.4, "methods_agree_on_the_sign": "too close to tell"}, "the barrier on the lowest free path found, in meV per formula unit": {"r²SCAN+rVV10": 1.0, "r²SCAN": 0.7, "PBEsol": 0.9, "LDA": 1.1, "HSE06": -0.2, "methods_agree_on_the_sign": "too close to tell"}, "the polarisation that reverses by the tetragonal structure, in μC/cm²": {"r²SCAN+rVV10": 0.0, "r²SCAN": 0.0, "PBEsol": 0.0, "LDA": -0.1, "methods_agree_on_the_sign": "too close to tell"}, "the polarisation that reverses across the cation planes, in μC/cm²": {"r²SCAN+rVV10": 0.0, "r²SCAN": 0.0, "PBEsol": -0.1, "LDA": 0.1, "methods_agree_on_the_sign": "too close to tell"}}, "r²SCAN+rVV10_structure_at_the_top_by_the_tetragonal_structure": {"cell_A": [[10.436, 0.048, 0.014], [-0.065, 10.128, 0.014], [-0.065, 0.048, 10.14]], "fractional_positions": {"Hf": "0.9943 0.0042 0.0268; 0.9923 0.0043 0.5265; 0.0047 0.2490 0.7763; 0.9935 0.5032 0.5271; 0.0065 0.7480 0.2763; 0.2446 0.2466 0.5265; 0.2441 0.7467 0.5258; 0.5057 0.2491 0.2763; 0.5056 0.2481 0.7759; 0.4936 0.5031 0.0266; 0.4940 0.5031 0.5268; 0.5051 0.7474 0.2770; 0.7557 0.0033 0.7773; 0.7446 0.2479 0.0266; 0.7448 0.2466 0.5268; 0.7436 0.7475 0.0266", "Zr": "0.0056 0.2497 0.2752; 0.9943 0.5047 0.0259; 0.0033 0.7508 0.7751; 0.2543 0.0019 0.2752; 0.2540 0.0015 0.7744; 0.2470 0.2483 0.0245; 0.2551 0.5018 0.2754; 0.2542 0.5011 0.7741; 0.2459 0.7487 0.0247; 0.4949 0.0024 0.0262; 0.4943 0.0031 0.5257; 0.5046 0.7486 0.7750; 0.7552 0.0013 0.2749; 0.7546 0.5009 0.2753; 0.7544 0.5017 0.7754; 0.7461 0.7477 0.5254", "O": "0.1471 0.1202 0.1461; 0.1012 0.1159 0.3973; 0.1455 0.1191 0.6467; 0.1007 0.1180 0.8966; 0.0938 0.3680 0.1349; 0.1612 0.3615 0.3835; 0.0913 0.3644 0.6333; 0.1576 0.3628 0.8822; 0.1469 0.6219 0.1484; 0.1013 0.6162 0.3975; 0.1460 0.6185 0.6460; 0.1011 0.6187 0.8961; 0.0905 0.8673 0.1351; 0.1600 0.8601 0.3818; 0.0919 0.8655 0.6317; 0.1573 0.8643 0.8834; 0.3986 0.1329 0.1485; 0.3513 0.1335 0.3981; 0.3967 0.1324 0.6483; 0.3523 0.1301 0.8974; 0.3429 0.3872 0.1330; 0.4116 0.3878 0.3826; 0.3416 0.3855 0.6321; 0.4090 0.3834 0.8848; 0.3984 0.6323 0.1484; 0.3520 0.6330 0.3986; 0.3962 0.6309 0.6476; 0.3513 0.6284 0.8991; 0.3411 0.8871 0.1329; 0.4096 0.8867 0.3820; 0.3414 0.8844 0.6332; 0.4071 0.8833 0.8848; 0.6474 0.1193 0.1469; 0.6017 0.1182 0.3968; 0.6474 0.1187 0.6480; 0.6025 0.1178 0.8962; 0.5924 0.3652 0.1344; 0.6603 0.3615 0.3838; 0.5913 0.3642 0.6341; 0.6585 0.3629 0.8842; 0.6465 0.6183 0.1466; 0.6012 0.6163 0.3967; 0.6459 0.6179 0.6460; 0.6011 0.6177 0.8976; 0.5915 0.8633 0.1346; 0.6583 0.8624 0.3826; 0.5920 0.8647 0.6337; 0.6588 0.8649 0.8844; 0.8972 0.1321 0.1473; 0.8512 0.1307 0.3996; 0.8968 0.1325 0.6486; 0.8512 0.1347 0.8976; 0.8426 0.3848 0.1337; 0.9106 0.3862 0.3843; 0.8411 0.3859 0.6324; 0.9092 0.3877 0.8824; 0.8967 0.6338 0.1476; 0.8524 0.6311 0.3974; 0.8968 0.6313 0.6475; 0.8501 0.6345 0.8976; 0.8408 0.8870 0.1312; 0.9096 0.8848 0.3845; 0.8415 0.8868 0.6350; 0.9091 0.8905 0.8824"}}, "notes_on_the_results": {"doubts": ["In LDA the band with the layers changing roles settled on another way than in r²SCAN+rVV10, so its top (57.4 meV per formula unit) isn't counted as this route's barrier."]}, "run_times": ["tighter r²SCAN+rVV10 relaxations of the phases in our DFT code, 6 runs (96 atoms): 81 to 133 s each on 8 vCPUs (AMD EPYC, Intel Xeon).", "one route's r²SCAN+rVV10 relaxations and elastic bands in our DFT code, with starts and steps from PET-MAD, 3 runs (96 atoms): 821 to 952 s each on 4 vCPUs (AMD EPYC).", "a search for paths with PET-MAD, and its r²SCAN+rVV10 saddles in our DFT code (96 atoms): 840 s on 8 vCPUs (AMD EPYC).", "a search for paths with PET-MAD, and its r²SCAN+rVV10 saddles in our DFT code (96 atoms): 924 s on 16 vCPUs (AMD EPYC).", "r²SCAN+rVV10 single points in our DFT code, with a search for lower electronic states and Bader charges (96 atoms): 948 s on 16 vCPUs (AMD EPYC).", "the phases, bands and saddle relaxed again in r²SCAN, in our DFT code, with steps from PET-MAD (96 atoms): 1,131 s on 8 vCPUs (AMD EPYC).", "tighter r²SCAN relaxations of the phases in our DFT code (96 atoms): 454 s on 8 vCPUs (Intel Xeon).", "r²SCAN single points in our DFT code, with a search for lower electronic states (96 atoms): 391 s on 16 vCPUs (AMD EPYC).", "the phases, bands and saddle relaxed again in PBEsol, in our DFT code, with steps from PET-MAD (96 atoms): 819 s on 8 vCPUs (AMD EPYC).", "tighter PBEsol relaxations of the phases in our DFT code (96 atoms): 149 s on 8 vCPUs (AMD EPYC).", "PBEsol single points in our DFT code, with a search for lower electronic states (96 atoms): 93 s on 16 vCPUs (AMD EPYC).", "the phases, bands and saddle relaxed again in LDA, in our DFT code, with steps from PET-MAD (96 atoms): 1,145 s on 8 vCPUs (AMD EPYC).", "tighter LDA relaxations of the phases in our DFT code (96 atoms): 324 s on 8 vCPUs (Intel Xeon).", "LDA single points in our DFT code, with a search for lower electronic states (96 atoms): 71 s on 16 vCPUs (AMD EPYC).", "HSE06 single points in our DFT code, with a search for lower electronic states (96 atoms): 85 s on one H200.", "r²SCAN+rVV10 single points in our DFT code, with a search for lower electronic states and Berry phases (96 atoms): 813 s on 16 vCPUs (AMD EPYC).", "r²SCAN single points in our DFT code, with a search for lower electronic states and Berry phases (96 atoms): 819 s on 16 vCPUs (AMD EPYC).", "PBEsol single points in our DFT code, with a search for lower electronic states and Berry phases (96 atoms): 246 s on 16 vCPUs (AMD EPYC).", "LDA single points in our DFT code, with a search for lower electronic states and Berry phases (96 atoms): 192 s on 16 vCPUs (AMD EPYC).", "one route's r²SCAN+rVV10 relaxations and elastic bands in our DFT code, with starts and steps from PET-MAD (96 atoms): 1,403 s on 8 vCPUs (Intel Xeon).", "r²SCAN+rVV10 single points in our DFT code, with a search for lower electronic states (96 atoms): 177 s on 16 vCPUs (AMD EPYC).", "HSE06 single points in our DFT code, with a search for lower electronic states (96 atoms): 60 s on one H100."]}